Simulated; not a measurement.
{"formula": "BaSrPtAg", "space_group": "F-43m", "property": "plasma frequency and Fermi velocity", "method": {"name": "r²SCAN", "program": "The DFT code and BoltzTraP2 26.3.1", "known_error": "In our tests on 28 metals, its plasma frequencies missed the measured ones by 13% in the median and were mostly too high, most of all in the magnets Fe and FeSn, at 1.7 and 2.6 times the measured."}, "notes": ["BoltzTraP2 interpolated the bands from 72 irreducible k-points. The sums over the Fermi surface are at 300 K, without spin–orbit coupling. The plasma frequency is Drude's, unscreened. All electrons are taken to have one mean free path λ, which isn't calculated. Correlations that make electrons heavier are left out."], "structure": {"cell": {"a": 7.692}, "sites": [["Ba", "4a", 0, 0, 0], ["Sr", "4b", 0.5, 0.5, 0.5], ["Pt", "4c", 0.25, 0.25, 0.25], ["Ag", "4d", 0.75, 0.75, 0.75]], "relaxed_in": "r²SCAN", "starting_structure": "a calculated one from the Alexandria database"}, "values": {"plasma_frequency_eV": 4.24, "rms_fermi_velocity_1e5_m_per_s": 5.85, "resistivity_times_mean_free_path_1e-16_ohm_m2": 17.0}, "ground_state": {"method": "r²SCAN", "program": "dft", "energy_above_hull_meV_per_atom": 105, "magnetic_order": "none"}, "notes_on_the_results": {"notes": ["On their own k-mesh, these sums have 0.57 states per eV and atom at the Fermi level."]}, "run_times": {"this_property": ["r²SCAN single point with band energies, 3 runs (4 atoms, 7×7×7 k-mesh): from 8 s (bands at 35 k-points) to 35 s (bands at 320 k-points) on 4 vCPUs (Intel Xeon), summing to 53 s.", "BoltzTraP2, band interpolation and Boltzmann transport, 2 runs (4 atoms, 3 bands): 5 s (35 irreducible k-points) and 7 s (72 irreducible k-points) on 4 vCPUs (AMD EPYC).", "Together these used 4.3 vCPU-minutes."]}}